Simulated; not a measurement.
{"formula": "Ag2ZnP2O7", "space_group": "P4_2/mnm", "property": "refractive index and optical absorption", "method": {"name": "r²SCAN by independent particles, moved to HSE06's gap, without excitons, local fields, phonons or spin–orbit coupling", "program": "dft", "known_error": "In our tests on 54 crystals with direct gaps over 1.2 eV, it missed the refractive index measured below the gap by 3% on average, while Abbe numbers were about a quarter too high, and absorption near the edge was often only half the measured."}, "notes": ["The remaining notes are on the crystal's structure and ground state.", "r²SCAN puts Cu's and Ag's filled d levels too high, so such a compound's gap is typically 0.8 to 1.5 eV too narrow, and can close."], "caution": "Some of these results are doubtful; see the notes after them.", "structure": {"cell": {"a": 7.774, "c": 10.394}, "sites": [["Ag", "4f", 0.1375, 0.1375, 0], ["Ag", "4g", 0.3, 0.7, 0], ["Zn", "4d", 0, 0.5, 0.25], ["P", "8j", 0.362, 0.362, 0.2087], ["O", "4e", 0, 0, 0.3464], ["O", "8j", 0.3653, 0.3653, 0.3537], ["O", "16k", 0.0803, 0.6927, 0.3524]], "relaxed_in": "r²SCAN", "starting_structure": "a measured one from the Crystallography Open Database"}, "values": {"refractive_index_at_long_wavelengths": 1.71, "electronic_permittivity": 2.92, "refractive_index_at_589_nm": 1.73, "refractive_index_at_589_nm_by_polarisation": {"across c": 1.72, "along c": 1.74}, "birefringence_at_long_wavelengths": 0.013, "birefringence_at_589_nm": 0.013, "abbe_number": 58, "onset_of_direct_absorption_at_1_per_μm_eV": 4.89, "onset_above_band_gap_eV": 0.85, "onset_of_direct_absorption_at_10_per_μm_eV": 6.86, "direct_absorption_at_589_nm_per_μm": 0, "efficiency_of_an_ideal_solar_cell_0.5_μm_thick_by_direct_absorption_percent": 0.0}, "ground_state": {"method": "r²SCAN", "program": "dft", "energy_above_hull_meV_per_atom": 18, "magnetic_order": "none"}, "notes_on_the_results": {"notes": ["Every transition is moved up by 1.42 eV, which makes the least direct gap 4.04 eV, as in HSE06. That is also its band gap.", "The transition across r²SCAN's least direct gap, at Γ, is forbidden or nearly so: its Kane energy 2|p|²/m is under 0.01 eV. The first transition at that point whose mean Kane energy is 1 eV or more lies 2.69 eV higher.", "Direct absorption that is under 1 per μm, but can still matter in a thick piece, begins at the least direct gap of 4.04 eV.", "Some polarisation reaches 1 per μm at 4.80 eV, and at 4.94 eV all of them do, a spread of 0.15 eV. By axis, it is first reached at 4.94 eV across c and 4.80 eV along c.", "Up to 11 eV, the mean ε₂, smoothed, has a peak of 2.8 at 10.0 eV.", "Spin–orbit coupling, which is left out, narrows the band gap by 0.10 eV, and may move the onsets by as much.", "The onsets share the error of HSE06's gap. In our tests on crystals other than halides to which it gave 4 to 6 eV, HSE06 missed 14 measured band gaps by 0.4 eV on average, nearly always too narrow, and 28 edges of absorption by as much, either way."]}, "run_times": {"this_property": ["HSE06 single point with band energies (48 atoms, 3×3×3 k-mesh, bands at 6 k-points): 82 s on 32 vCPUs (AMD EPYC).", "r²SCAN single point with independent-particle optics, 2 runs (48 atoms, 36 k-points): 24 s (1 k-point for the optics, 73 empty bands) and 7.2 min (137 empty bands) on 16 vCPUs (AMD EPYC).", "Together these used 2.8 vCPU-hours."]}}